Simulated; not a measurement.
{"formula": "WMoNi4", "space_group": "Pmmm", "property": "optical response and colour of a metal", "method": {"name": "r²SCAN", "program": "dft", "known_error": "In our tests on 21 metals, its reflectance near 633 nm missed the measured one by 4 percentage points in the median, but by 19 to 28 in copper, TiN and AuAl₂, and in an earlier test by 38 in VN."}, "notes": ["The spectrum is that of independent particles, without local fields or spin–orbit coupling. The free electrons' damping isn't calculated, but taken as 0.1 eV. The transitions between bands are smeared by 0.1 eV, and their lifetimes, which would smooth peaks and dips, are left out.", "A reflectance is a flat surface's at normal incidence, and the colour is that of its mirror reflection in daylight. They and ε are means over polarisations. The film is free-standing and has that mean ε, and the sunlight is AM1.5G. The sphere is far smaller than the wavelength, and a value for a range is a mean over photon energy. The dip is the lowest clear local minimum from 390 to 750 nm, and its place is only rough.", "The lowest plasmon is taken as the first energy at which ε₁ rises through zero with an ε₂ under 2, or under 5 if that zero is sharp. The strongest peak of energy loss can lie far higher. Over 8 eV ε₁ often grazes zero, so the plasmon can be many eV wide, and another zero could have counted. Its energy hasn't been tested against measurement."], "structure": {"cell": {"a": 2.617, "b": 3.617, "c": 7.648}, "sites": [["W", "1a", 0, 0, 0], ["Mo", "1h", 0.5, 0.5, 0.5], ["Ni", "2q", 0, 0, 0.3304], ["Ni", "2t", 0.5, 0.5, 0.169]], "relaxed_in": "r²SCAN", "starting_structure": "a calculated one from the Alexandria database"}, "values": {"unscreened_plasma_energy_of_free_electrons_eV": 5.22, "least_unscreened_plasma_energy_over_polarisations_eV": 3.68, "polarisation_of_plasmon_and_onset": "along a", "lowest_plasmon_eV": 14.42, "interband_onset_eV": null, "reflectance_percent": {"450 nm": 63, "550 nm": 60, "633 nm": 59, "650 nm": 59}, "permittivity_at_633_nm": {"ε1": 5.4, "ε2": 31}, "dip_in_reflectance": {"wavelength_nm": 610, "reflectance_percent": 58}, "interband_ε2": {"0.5 eV": 36, "0.75 eV": 36, "1 eV": 39, "1.25 eV": 43, "1.5 eV": 38, "2 eV": 31, "3 eV": 28, "5 eV": 11}, "colour_CIELAB": {"L*": 82, "a*": -1, "b*": -2, "C*": 2}, "sunlight_absorbed_by_an_opaque_piece_percent": 37, "daylight_through_a_10_nm_film_percent": 12, "width_of_hyperbolic_range_eV": 0.0, "absorption_of_a_small_sphere_in_water_um2_per_um3": {"400 to 700 nm": 8.2, "700 to 1350 nm": 3.3}, "mean_interband_ε2_from_800_to_2500_nm": 39}, "ground_state": {"method": "r²SCAN", "program": "dft", "energy_above_hull_meV_per_atom": 19, "magnetic_order": "none"}, "notes_on_the_results": {"notes": ["The free electrons' plasma energy is 5.22 eV (6.8 along a, 4.7 along b and 3.7 along c). The plasmon is given for light polarised along a, where the crystal conducts best. That polarisation's ε₁ first rises through zero at 2.15 eV, but with an ε₂ of 29 that is too damped to count as a plasmon. The lowest zero that is sharp, or has little loss, is the plasmon at 14.42 eV.", "Up to 8 eV, the mean ε₂ of the transitions between bands has a local peak of 43 at 1.2 eV. For light polarised along a, the ε₂ of the transitions between bands is already over 1 at 0.3 eV, the lowest energy that is looked at, so no onset is given. A clear window, in which it stays under 1 just above the plasmon, is looked for only where the plasmon lies under 5 eV.", "At 633 nm, by axis, ε is −3.6 + 27i along a, 12 + 27i along b and 8.2 + 39i along c. Depending on the polarisation, it reflects 61% along a, 54% along b and 61% along c, a contrast of 7 points.", "The absorption of a small sphere of it in water has no strong, clear peak between 0.5 and 5 eV, but rises to 42 μm² per μm³ by 5 eV. The sphere's plasmon needs ε₁ near −3.5 and a small ε₂.", "From 0.55 eV to 2.14 eV, ε₁ is negative for one polarisation and positive for another, and that is the widest of several such stretches. But to count as hyperbolic it has to be larger in size than ε₂ in both, and no such range is 0.05 eV wide. Within that stretch it comes nearest at 0.65 eV, where ε is −62 + 61i along a, −15 + 54i along b and 17 + 18i along c."]}, "run_times": {"this_property": ["r²SCAN single point with independent-particle optics (6 atoms, 792 k-points, 396-point k-mesh for the optics, 106 bands, k·p interpolation between the k-points): 89 s on 4 vCPUs (AMD EPYC)."]}}